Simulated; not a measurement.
{"formula": "SnRuTe", "space_group": "P2_1/c", "property": "surface energy and band edges", "of": {"face": "(0 1 0)", "termination": "Sn, with Te at 0.23 Å beneath it as cut"}, "method": {"name": "r²SCAN on a slab, with HSE06 for the band edges that are marked so", "program": "dft", "known_error": "In our tests on ten faces, ionisation energies were on average 0.4 eV off in HSE06 and 0.8 in r²SCAN, and up to 1.1 and 1.7 too low (MgO), and seven faces' affinities 0.3 and 0.4 eV off on average, and up to 0.9 and 1.2; the surface energy is untested."}, "notes": ["The band edges given are the crystal's own.", "The surface stress is rough: in our test on one face of a metal, it went from 0.8 to 1.9 N/m with the mesh and the thickness.", "The cut breaks 5.1 Ru–Te (2.68 Å) and 5.1 Sn–Ru (2.63 Å) bonds per nm², for the two new faces together.", "The slab is bare and stoichiometric. A learned potential (PET-OMat) chose its cut and starting positions, from which r²SCAN relaxed it, with its middle held. A reconstruction may have been missed.", "The values leave out spin–orbit coupling."], "caution": "Some of these results are doubtful; see the notes after them.", "values": {"surface_energy_J_per_m2": 1.16, "ionisation_energy_eV": 5.05, "electron_affinity_eV": 4.78, "ionisation_energy_hse06_eV": 5.25, "electron_affinity_hse06_eV": 4.63, "work_function_eV": 4.7, "gap_at_face_eV": 0.0, "tensile_surface_stress_averaged_over_directions_N_per_m": 0.3, "outer_atoms_move_out_from_slab_middle_A": {"Sn": 0.11}}, "structure": {"cell": {"a": 6.459, "b": 6.762, "c": 6.815, "beta": 118.01}, "sites": [["Sn", "4e", 0.1508, 0.162, 0.2991], ["Ru", "4e", 0.262, 0.5064, 0.5023], ["Te", "4e", 0.3403, 0.6281, 0.1752]], "relaxed_in": "r²SCAN", "starting_structure": "a calculated one from the Alexandria database", "slab": {"atoms": 36, "thickness_A": 20.3, "surface_cell": {"a": 6.46, "b": 6.81, "gamma": 62.0}}}, "ground_state": {"method": "r²SCAN", "program": "dft", "energy_above_hull_meV_per_atom": 21, "magnetic_order": "none"}, "notes_on_the_results": {"notes": ["The face has states of its own at the Fermi level. Moments or a larger reconstruction could open a gap and lower the energy.", "The band edges in HSE06 rest on its gap for the crystal, of 0.62 eV. In our tests on eight semiconductors of Ru or Ir, HSE06's gaps were 0.3 eV wider than measured on average, and r²SCAN's were the nearer in six.", "HSE06 was run on a mesh that is coarse for a slab with no gap, so its band edges are less sure.", "The remaining notes are on the crystal's structure and ground state.", "In r²SCAN, a gap as narrow as this crystal's is often half the real one, or less."]}, "run_times": {"this_property": ["The learned potential PET-OMat, first guess at the structure, which DFT may not use (12 atoms): 10 s on 4 vCPUs (AMD EPYC).", "The learned potential PET-OMat, screening and relaxations of candidate slabs, 3 runs (at most 128 atoms): from 43 s (1 face) to 3.3 min (13 faces) on 16 vCPUs, summing to 4.8 min.", "r²SCAN relaxation in a fixed cell, 12 runs (cell with vacuum): from 19 s (24 atoms, 16 k-points, 6 steps) to 1.9 min (24 atoms, 36 k-points, 4 steps) on 16 vCPUs, summing to 13 min.", "r²SCAN single point, 11 runs: from 16 s (12 atoms, 768 k-points) to 78 s (12 atoms, 720 k-points) on 16 vCPUs, summing to 9.4 min.", "r²SCAN single point, 4 runs (24 atoms, cell with vacuum): from 40 s (9 k-points) to 82 s (12 k-points) on 4 vCPUs (Intel Xeon), summing to 4.0 min.", "HSE06 single point with band energies (12 atoms, 72 k-points, bands at 7 k-points): 25 s on 16 vCPUs (AMD EPYC).", "HSE06 single point (12 atoms, 72 k-points): 2.9 min on 16 vCPUs (AMD EPYC).", "HSE06 single point with band energies, 2 runs (12 atoms, 72 k-points): 73 s (bands at 15 k-points) and 77 s (bands at 14 k-points) on 16 vCPUs (AMD EPYC).", "r²SCAN single point with band energies, 2 runs (12 atoms, bands at 1 k-point): 17 s (72 k-points) and 25 s (90 k-points) on 4 vCPUs (Intel Xeon).", "r²SCAN single point with band energies, 2 runs (36 atoms, bands at 20 k-points, cell with vacuum): 75 s (64 k-points) and 84 s (72 k-points) on 16 vCPUs (AMD EPYC).", "HSE06 single point, 4 runs (24 atoms, cell with vacuum): from 63 s to 2.5 min (both of those: 9 k-points) on 16 vCPUs, summing to 6.0 min.", "Together these used 11 vCPU-hours.", "These runs were for 4 cuts of its faces together."]}}